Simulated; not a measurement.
{"film": "amorphous In–Ga–Zn oxide (In:Ga:Zn = 3:2:1)", "defect": "two H in an oxygen vacancy", "series": "Pairs of H in oxygen vacancies in amorphous In–Ga–Zn oxide (In:Ga:Zn = 3:2:1), from site to site", "method": "Plane-wave PAW DFT in our DFT code, at the one k-point (¼, ¼, ¼) and at the film's own fixed lattice. r²SCAN found the structures, with the middle of a smooth cutoff at 330 eV in the searches and then at 540 eV. HSE06, DD-PBE0 and HISS are single points at those structures, at 510 eV. DD-PBE0 has 1/ε∞ = 0.267 of exact exchange, by the film's calculated ε∞, and HISS is a double range-separated hybrid. An even number of electrons was relaxed without spin, and then tested for a lower magnetic state in r²SCAN, but in the hybrids only at saddles with a narrow gap. \"HSE06, relaxed\" is no single point, but has each structure converged again in HSE06. At each charge DFT relaxed starting structures about the site, and for a full shell that stayed there a learned potential proposed more. The lowest form at the site was taken, which needn't be the lowest in the cell. Where hops were searched, it then settled, step by step, into any lower minimum that it reaches with its electrons kept, either over less than 0.2 eV or, if that minimum is no hop away, by a way no higher than its lowest hop. Values are for the settled form unless they say otherwise. At charge 0 only forms with both H on metals were searched, and others may lie lower. At +2, which was searched less widely, the pair is H₂, or one H on metal with a hydroxyl near it. A formation energy has the Fermi level at the conduction edge, counts O from ½O₂ and H from ½H₂ at rest, and has Kumagai and Oba's correction for a charge's images. A level (q/q′) is the Fermi level at which those charges tie. Levels are counted from the same method's conduction edge in the perfect cell, with its atoms at rest, so a negative one is in the gap and a positive one in the band. That edge is at Γ, from a 2×2×2 mesh. Electrons that spread over more than a quarter of the atoms are the band's, and give no value. Atoms' shares and charges, lengths and harmonic wavenumbers are r²SCAN's. A free energy adds the ideal gas and three modes for each atom that comes or goes, and no other change in the film's vibrations or edges. To see whether the glass itself had relaxed, each full shell's form was undone, with any missing O put back in the best of up to 25 holes. A form one hop away wasn't, and may include such a gain. It's the end of one of the lowest few hops, and others may end lower. In, Ga and Zn count as bonded to O within 2.65, 2.35 and 2.5 Å, and to H within 2.45, 2.2 and 2.25. A bond to O is broken or made if it passes that by 0.15 Å on both sides. Coordinates are in Å from the O, the vacant site, the H or the middle of two H.", "film's_making": "The film is modelled by 8 cubic, periodic and stoichiometric cells of 174 atoms, with no surface and no hydrogen of their own. A learned potential cooled each from a melt, at 10 K/ps from 1,900 to 700 K, at no pressure. r²SCAN relaxed the cells to zero pressure, though a cube keeps a shear stress of about 1 GPa, and aged them: it put a vacancy (neutral, and +2) or a proton at each O, or a hydride beside each metal atom, relaxed, undid that and relaxed again, and kept any form that was over 0.04 eV lower with no O–O or metal–metal bond. A wider search can still find lower ones. A sputtered or ALD film isn't made so, and its structure may differ.", "known_errors": "At 34 sites r²SCAN's search was repeated with twice the effort and another seed. Of their 60 forms, 49 kept their energy within 0.05 eV. Seven came out lower, by up to 0.4 eV (about 30% of r²SCAN's gap), and four higher, by up to 0.75. Forms in five compositions were relaxed again in cells eight times as large, in r²SCAN at the lower cutoff and with no new search. Some bare vacancies then gave their electrons to the band, and fell by 0.4 to 1.5 eV (30% of r²SCAN's gap or more), so the small cell can hold forms that a film wouldn't. They were all three neutral ones whose filled level lay within 0.3 eV of the conduction edge, three of 13 from there to 0.7, and seven of nine at +1 within 0.6, but none of 13 deeper forms. With electrons kept at the defect, 39 levels moved by 0.05 eV (root mean square; 4% of that gap), and 81 formation energies by 0.06, but 20 others, in which more than five atoms move over 0.5 Å, by 0.18 (15%). At the same structures, 16 r²SCAN levels differed in VASP by 0.04 eV, and 40 formation energies by 0.07 (root mean squares; 3 and 5% of the gap). From each method's conduction edge, 29 levels lay on average 0.57 eV higher in r²SCAN than in the RPA with G₀W₀'s edge, and 0.40 higher in HSE06 (19 and 14% of G₀W₀'s gap). DD-PBE0's and HISS's differed from the RPA's by 2 and 5% of it (root mean squares), though their gaps are 17% wider.", "lab_check": "We found no measured thermodynamic level or formation energy of this defect in an amorphous film, so those and their trends with composition are unchecked. HSE06's gap of amorphous InGaZnO₄ is 21% under measured ones, and DD-PBE0's and HISS's are 8 to 9% over.", "cell": {"atoms": "In36 Ga24 Zn12 O102", "side_Å": 13.03, "film's_density_g/cm³": 6.15}, "site": "cell 4, site 122 (In3Ga), an O that was chosen at random, apart from its cell's others", "that_O_in_the_perfect_film": {"its_metals_(and_how_many_O_each_has)": "Ga at 1.97 Å (5 O), In at 2.12 Å (6 O), In at 2.19 Å (6 O), In at 2.22 Å (6 O)", "Bader_charge_e": -1.29, "electron's_potential_energy_over_the_mean_at_O_eV": 0.03}, "cell's_gap_eV": {"r²SCAN": 1.33, "HSE06": 2.38, "DD-PBE0": 3.24, "HISS": 3.36, "HSE06, relaxed": 2.49}, "calculated_static_permittivity_in_the_correction": 14.0, "charges": [{"charge": "+2", "starting_structures": "31, of which 1 went to another place or bonding", "hydrogen_is": "one H on metal and a hydroxyl", "hydrogen": [{"nearest_O_Å": 2.612, "its_metals": "In at 1.94 Å (5 O), In at 2.23 Å (5 O), In at 2.24 Å (5 O)", "other_H_Å": 2.546, "Bader_charge_e": -0.49}, {"nearest_O_Å": 0.996, "next_O_Å": 1.68, "between_those_O_Å": 2.67, "nearest_O's_metals": "Ga at 1.93 Å (4 O), In at 2.15 Å (5 O), In at 2.52 Å (6 O)", "other_H_Å": 2.546, "Bader_charge_e": 0.63}], "from_the_chosen_site_Å": 1.18, "film's_change": {"furthest_move": "O by 0.87 Å", "move_over_0.5_Å": "1 O", "bonds_broken": "1 In–O", "bonds_made": "1 Ga–O"}, "atoms_within_3.5_Å_xyz": "H -0.10 0.42 -1.20; H 0.10 -0.42 1.20; O -0.59 0.08 1.71; O 1.45 -1.16 0.54; In -1.46 1.42 0.26; In -1.38 -1.36 -1.67; Ga 2.06 -1.03 -1.20; O -0.91 -2.51 -0.04; O -0.04 2.68 0.91; O 2.34 1.25 1.35; O -2.87 -0.02 -0.79; O 0.82 -1.69 -2.42; In -0.17 1.41 -2.87; Ga 2.64 -0.54 1.88; In 0.86 1.92 2.65; In 0.81 -3.07 1.26; Ga -1.75 -1.05 2.74; O 3.06 0.46 -1.52; O -1.86 2.50 -1.54", "H's_wavenumbers_cm⁻¹": [3095, 1177, 1143, 1010, 871, 780], "formation_energy_eV": {"r²SCAN": 1.98, "HSE06": 2.17, "DD-PBE0": 2.93, "HISS": 3.28, "HSE06, relaxed": 2.29}, "of_which_the_images'_correction_in_r²SCAN_eV": 0.34, "to_add_for_a_free_energy_eV": {"for its O, against 0.2 bar of O₂": {"100 °C": -0.4}, "for its H, against 0.05 bar of H₂": {"100 °C": 0.73}, "note": "Those two gases can't be in equilibrium together. In H₂, water sets a far lower potential for O, which wasn't calculated."}}, {"charge": "+1", "starting_structures": "2, of which 2 gave electrons to the conduction band", "no_form": "r²SCAN found none here, and the hybrids weren't tried."}, {"charge": "0", "starting_structures": "39", "hydrogen_is": "two H on metals", "hydrogen": [{"nearest_O_Å": 2.415, "its_metals": "In at 1.77 Å (5 O), Ga at 1.87 Å (4 O)", "other_H_Å": 2.129, "Bader_charge_e": -0.43}, {"nearest_O_Å": 2.477, "its_metals": "In at 1.75 Å (4 O), In at 1.88 Å (4 O)", "other_H_Å": 2.129, "Bader_charge_e": -0.42}], "from_the_chosen_site_Å": 0.18, "film's_change": {"furthest_move": "O by 0.87 Å", "move_over_0.5_Å": "2 O and 1 Zn", "bonds_broken": "2 In–O and 1 Zn–O", "bonds_made": "1 Ga–O and 1 Zn–O"}, "H's_wavenumbers_cm⁻¹": [1860, 1684, 953, 824, 788, 516], "formation_energy_eV": {"r²SCAN": 4.52, "HSE06": 4.38, "DD-PBE0": 4.41, "HISS": 4.73, "HSE06, relaxed": 4.41}, "to_add_for_a_free_energy_eV": {"for its O, against 0.2 bar of O₂": {"100 °C": -0.4}, "for its H, against 0.05 bar of H₂": {"100 °C": 0.64}, "note": "Those two gases can't be in equilibrium together. In H₂, water sets a far lower potential for O, which wasn't calculated."}}], "level_(+2/0)_from_the_conduction_edge_eV": {"r²SCAN": 1.27, "HSE06": 1.11, "DD-PBE0": 0.74, "HISS": 0.72, "HSE06, relaxed": 1.06}, "stable_charge_at_the_conduction_edge,_before_any_hop": {"r²SCAN": "+2", "HSE06": "+2", "DD-PBE0": "+2", "HISS": "+2", "HSE06, relaxed": "+2"}, "those_methods_agree_on_it": true, "formation_energy_of_this_site's_vacancy_with_no_H,_before_any_settling_elsewhere,_by_charge_eV": {"+2": {"r²SCAN": 3.36, "HSE06": 3.53, "DD-PBE0": 4.31, "HISS": 4.7, "HSE06, relaxed": 3.64}, "0": {"r²SCAN": 3.84, "HSE06": 3.69, "DD-PBE0": 3.77, "HISS": 4.31, "HSE06, relaxed": 3.69}}, "energy_of_filling_it_from_H₂,_for_each_H,_with_electrons_at_the_conduction_edge_eV": {"from charge 0 to 0": {"r²SCAN": 0.34, "HSE06": 0.35, "DD-PBE0": 0.32, "HISS": 0.21, "HSE06, relaxed": 0.36}, "from charge +2 to 0": {"r²SCAN": 0.58, "HSE06": 0.42, "DD-PBE0": 0.05, "HISS": 0.02, "HSE06, relaxed": 0.39}}, "repeats": [{"method": "Exact exchange with RPA correlation in our DFT code, on r²SCAN's orbitals, with a screening cutoff of 200 eV and at the same k-point and structures. The program warns of so coarse a mesh, but in one InGaZnO₄ cell a 2×2×2 one moved a level and two barriers by under 0.01 eV (about 1% of a barrier). The gap and the edge are G₀W₀'s, on r²SCAN, with a 2×2×2 mesh and a screening cutoff of 100 eV, and the images' correction is r²SCAN's.", "cell's_gap_eV": 2.68, "level_(+2/0)_from_the_conduction_edge_eV": 0.7}], "note_on_the_runs": "A run of rough relaxations has up to four, with the time of all and the steps of the longest.", "run_times": ["rough r²SCAN relaxations of a search, in our DFT code, 29 runs (174 to 175 atoms): 58 to 537 s each on 8 vCPUs (AMD EPYC, Intel Xeon).", "relaxations with a learned potential, and not DFT, 2 runs (175 atoms): 7 s each on one shared H100.", "r²SCAN relaxation and single point, in our DFT code, 4 runs (174 to 175 atoms): 146 to 324 s each on 8 vCPUs (AMD EPYC, Intel Xeon).", "single points in HSE06, DD-PBE0, HISS, with the search for lower states, in our DFT code, 2 runs (174 to 175 atoms): 38 to 44 s each on one H200.", "HSE06 relaxation and single point, in our DFT code, 2 runs (174 to 175 atoms): 21 to 22 s each on one H200.", "r²SCAN force constants by finite differences, in our DFT code, 3 runs (174 to 175 atoms): 409 to 426 s each on 8 vCPUs (AMD EPYC, Intel Xeon).", "single points in HSE06, DD-PBE0, HISS, with the search for lower states, in our DFT code (175 atoms): 864 s on 16 vCPUs (AMD EPYC).", "HSE06 relaxation and single point, in our DFT code (175 atoms): 530 s on 16 vCPUs (AMD EPYC).", "the molecule O₂ in each method, in our DFT code (2 atoms): 291 s on 8 vCPUs (AMD EPYC).", "the molecule H₂ in each method, in our DFT code (2 atoms): 179 s on 8 vCPUs (AMD EPYC).", "single point with r²SCAN, then GW, in our DFT code (174 atoms): 38 s on one H200.", "single point with r²SCAN, then the RPA, in our DFT code, 2 runs (175 atoms): 98 to 99 s each on one H100.", "rough r²SCAN relaxations of a search, in our DFT code (174 atoms): 7 s on one H200.", "r²SCAN relaxation and single point, in our DFT code (174 atoms): 12 s on one H200.", "single points in r²SCAN, HSE06, DD-PBE0, HISS, with the search for lower states, in our DFT code (174 atoms): 120 s on one H200.", "single points in HSE06, with the search for lower states, in our DFT code (174 atoms): 36 s on one H200."]}